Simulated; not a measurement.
{"film": "amorphous In–Zn oxide (In:Zn = 1:1)", "defect": "one added H", "series": "Added H atoms in amorphous In–Zn oxide (In:Zn = 1:1), from site to site", "method": "Plane-wave PAW DFT in our DFT code, at the one k-point (¼, ¼, ¼) and at the film's own fixed lattice. r²SCAN found the structures, with the middle of a smooth cutoff at 330 eV in the searches and then at 540 eV. HSE06, DD-PBE0 and HISS are single points at those structures, at 510 eV. DD-PBE0 has 1/ε∞ = 0.248 of exact exchange, by the film's calculated ε∞, and HISS is a double range-separated hybrid. An even number of electrons was relaxed without spin, and then tested for a lower magnetic state in r²SCAN, but in the hybrids only at saddles with a narrow gap. \"HSE06, relaxed\" is no single point, but has each structure converged again in HSE06. At each charge DFT relaxed starting structures about the site, and for a full shell that stayed there a learned potential proposed more. The lowest form at the site was taken, which needn't be the lowest in the cell. Where hops were searched, it then settled, step by step, into any lower minimum that it reaches with its electrons kept, either over less than 0.2 eV or, if that minimum is no hop away, by a way no higher than its lowest hop. Values are for the settled form unless they say otherwise. H was searched throughout one sphere, of radius 3.5 Å about an O, so its forms lie at different places. At +1 it's a hydroxyl. At −1 it was searched as H⁻ on metal, and separately as a hydroxyl beside two electrons that metals trap within 4.2 Å of the H, and a level takes the lower of those in each method unless it says otherwise. That second search mostly began by drawing two metals together as the O between them made way. It had no learned potential, hops or settling, so how fast its form arises is unknown, and charge 0 wasn't started from it. A hop moves an O or H by over 1.5 Å to another site, or changes what an H is bonded to. It keeps any trapped electrons at every minimum and saddle on its way, and in r²SCAN has a barrier back of at least 0.15 eV. Its barrier is r²SCAN's highest saddle over the start, with no zero-point energy or correction for images. Where it has several, those within 0.1 eV of that one were tested too, and some lower ones, as where its prefactor is large. Its rate adds the waiting time over any of them that lengthens the wait by a quarter or more in some method. An untested one may still be the slowest. A rate is along that one way, and counts no time in any minimum but the start. A hop's end may fall further. A single hop may be undone, so these aren't the activation energies of diffusion. Climbing-image nudged elastic bands (NEBs) ran towards the likeliest neighbouring minima. A saddle was sought at each hump, and any that converged was relaxed down both sides, until saddles, or NEBs with no hump, joined the two ends, or a few rounds had run. The lowest hops found are given, with each sort of end in turn. Rates are from harmonic transition-state theory with quantum modes and no thermal expansion, times Skodje and Truhlar's tunnelling factor for a parabolic barrier. A prefactor is one saddle's rate divided by exp(−barrier/kT), so it includes the zero-point energy, which the barrier leaves out. Every method's rate has r²SCAN's prefactor, in which any other mode within 15 cm⁻¹ of zero counts as 15. The modes are the whole cell's, at the lower cutoff. Structures and charges are r²SCAN's. In, Ga and Zn count as bonded to O within 2.65, 2.35 and 2.5 Å, and to H within 2.45, 2.2 and 2.25. A bond to O is broken or made if it passes that by 0.15 Å on both sides. Coordinates are in Å from the O, the vacant site, the H or the middle of two H.", "film's_making": "The film is modelled by 7 cubic, periodic and stoichiometric cells of 162 atoms, with no surface and no hydrogen of their own. A learned potential cooled each from a melt, at 10 K/ps from 1,900 to 700 K, at no pressure. 5 more of this film's cells were dropped for beginning to crystallise. r²SCAN relaxed the cells to zero pressure, though a cube keeps a shear stress of about 1 GPa, and aged them: it put a vacancy (neutral, and +2) or a proton at each O, or a hydride beside each metal atom, relaxed, undid that and relaxed again, and kept any form that was over 0.04 eV lower with no O–O or metal–metal bond. A wider search can still find lower ones. A sputtered or ALD film isn't made so, and its structure may differ.", "known_errors": "At 34 sites r²SCAN's search was repeated with twice the effort and another seed. Of their 50 lowest barriers, 37 stayed within 0.05 eV. The rest moved by a median of 24%, and three several-fold, mostly as the defect began in another form. At the full cutoff and with opposite finite differences, 12 hops' r²SCAN prefactors moved by 0.08 of a decade (root mean square; 20%), but the harmonic approximation itself wasn't tested. Converged again in cells eight times as large, in r²SCAN at the lower cutoff, 61 barriers moved by 0.10 eV (root mean square; 12% of their mean), and most where the defect rearranges the film widely. Nine more had saddles whose filled level lay over r²SCAN's conduction edge or within 0.3 eV of it, and at least four of those ionised. Even with their electrons kept at the defect, the nine fell by 25% on average (17% in HSE06 at those structures), and two by over 75%. At the same structures, 31 r²SCAN barriers differed in VASP by 0.05 eV (root mean square; 6%). Against the RPA at the same structures, 36 barriers of defects with H were on average 12% lower in r²SCAN, and 7 to 8% in HSE06 and DD-PBE0, while HISS's scattered by 12%. For 24 of bare vacancies, the root mean square difference was 5% in HSE06 and DD-PBE0, 10% in r²SCAN and 14% in HISS. ", "lab_check": "We found no measurement of single hops in a film, or of H⁻'s, so only H⁺'s long-range diffusion was tested. For H⁺ in crystalline In₂O₃, HSE06's diffusivity at 450 °C was 6 times the measured one, within our bar of 30 times, but its activation energy was 44% (0.21 eV) too high, which misses our bar of 25%. In amorphous InGaZnO₄, HSE06's diffusivity (a geometric mean of eight cells) was off from four measured ones by a factor of 12 (from the logarithms' root mean square), within the bar of 30, being about 12 times too low at 100 °C and 19 times too high at 400. Its activation energy was 54% (0.44 eV) over the slope through those four, which misses the bar of 25%, and the other methods' were 46 to 68% over. The search was widened after the first comparison, in which HSE06 had a factor of 14 and 61%. The four are from one study, by way of a later paper's figure, of films rich in H whose ratio we took to be 1:1:1, and don't lie on one line: deuterium's slope up to 200 °C is 0.89 eV, and H's from 300 °C is 1.29. In crystalline ZnO, where we set no bar as measured slopes disagree, HSE06's diffusivity at 300 °C was about 85 times two measured ones, which traps may lower. Models of films' anneals and transistors' drift that were built on like calculations have missed their tests against measurements.", "cell": {"atoms": "In36 Zn36 O90", "side_Å": 12.81, "film's_density_g/cm³": 6.32}, "site": "cell 7, site 147, an O that was chosen at random, apart from its cell's others", "charges": [{"charge": "+1", "start": {"hydrogen_is": "a hydroxyl", "hydrogen": [{"nearest_O_Å": 0.987, "next_O_Å": 1.9, "between_those_O_Å": 2.85, "nearest_O's_metals": "Zn at 2.07 Å (4 O), Zn at 2.07 Å (4 O), Zn at 2.07 Å (4 O)", "Bader_charge_e": 0.6}]}, "search": "14 relaxations at neighbouring places, 38 NEBs and 46 saddles", "hops": [{"hop": "the proton moves to another O", "saddles_on_the_way": 1, "H_moves_Å": [0.85], "film's_change": {"furthest_move": "In by 0.73 Å", "move_over_0.5_Å": "1 In and 1 O", "bonds_made": "1 In–O"}, "saddle": {"its_unstable_mode_moves_most": "H", "hydrogen": [{"nearest_O_Å": 1.158, "next_O_Å": 1.33, "between_those_O_Å": 2.48, "nearest_O's_metals": "Zn at 2.01 Å (4 O), Zn at 2.11 Å (4 O), In at 2.16 Å (5 O)", "Bader_charge_e": 0.61}], "atoms_within_3.5_Å_of_the_moving_H_xyz": "H 0.00 0.00 0.00; O 0.90 -0.11 -0.72; O -1.10 0.23 0.71; Zn -2.30 -0.51 -0.69; Zn -0.33 1.79 1.69; Zn 0.44 -2.00 -1.55; Zn 2.57 0.09 0.38; In 0.76 1.80 -1.72; O 1.56 0.93 1.95; O -0.31 2.85 -0.02; O -1.41 -1.73 -1.89; Zn -1.90 -1.12 1.96; O -0.28 -2.03 2.42; O -0.69 1.26 -3.08; In 1.37 -0.91 3.00", "imaginary_wavenumber_cm⁻¹": 606}, "end": {"hydrogen_is": "a hydroxyl", "hydrogen": [{"nearest_O_Å": 0.974, "next_O_Å": 2.54, "between_those_O_Å": 3.46, "nearest_O's_metals": "Zn at 2.06 Å (4 O), In at 2.20 Å (5 O), Zn at 2.27 Å (4 O)", "Bader_charge_e": 0.57}]}, "end_over_the_start_eV": {"r²SCAN": 0.05, "HSE06": 0.1, "DD-PBE0": 0.1, "HISS": 0.08, "HSE06, relaxed": 0.11}, "barrier_eV": {"r²SCAN": 0.33, "HSE06": 0.35, "DD-PBE0": 0.36, "HISS": 0.43, "HSE06, relaxed": 0.35}, "barrier's_range_across_methods": {"eV": 0.1, "percent_of_their_mean": 26}, "zero-point_change_eV": -0.12, "rates": {"100 °C": {"prefactor_THz": 190.0, "log10_of_the_rate_per_second": {"r²SCAN": 9.8, "HSE06": 9.5, "DD-PBE0": 9.4, "HISS": 8.5, "HSE06, relaxed": 9.5}, "range_in_decades": 1.3, "H's_rate_over_D's": 3.6}, "250 °C": {"prefactor_THz": 64.0, "log10_of_the_rate_per_second": {"r²SCAN": 10.6, "HSE06": 10.4, "DD-PBE0": 10.4, "HISS": 9.7, "HSE06, relaxed": 10.4}, "range_in_decades": 0.9, "H's_rate_over_D's": 2.5}, "400 °C": {"prefactor_THz": 37.0, "log10_of_the_rate_per_second": {"r²SCAN": 11.1, "HSE06": 10.9, "DD-PBE0": 10.9, "HISS": 10.4, "HSE06, relaxed": 10.9}, "range_in_decades": 0.7, "H's_rate_over_D's": 2.1}}}, {"hop": "the proton moves to another O", "saddles_on_the_way": 3, "at_the_highest": "H turns on its O", "H_moves_Å": [3.26], "film's_change": {"furthest_move": "O by 0.74 Å", "move_over_0.5_Å": "1 O", "bonds_made": "1 In–O"}, "saddle": {"its_unstable_mode_moves_most": "H", "hydrogen": [{"nearest_O_Å": 0.97, "next_O_Å": 2.22, "between_those_O_Å": 2.89, "nearest_O's_metals": "Zn at 2.05 Å (4 O), Zn at 2.08 Å (4 O), In at 2.53 Å (5 O)", "Bader_charge_e": 0.57}], "atoms_within_3.5_Å_of_the_moving_H_xyz": "H 0.00 0.00 0.00; O -0.84 -0.24 0.43; O 0.72 2.07 -0.33; Zn 0.89 1.40 1.48; Zn -1.50 -1.41 -1.12; O 2.04 -0.85 -1.27; Zn -1.00 -1.95 1.61; In 1.84 1.01 -2.13; O 2.55 0.28 1.59; O 0.76 -2.55 1.75; O -2.31 -0.06 -2.31; In -2.75 0.57 1.88; O -0.43 -2.51 -2.25; O -1.56 2.25 2.05; In -1.09 3.24 -0.62; O -2.32 -2.58 0.26", "imaginary_wavenumber_cm⁻¹": 256}, "end": {"hydrogen_is": "a hydroxyl", "hydrogen": [{"nearest_O_Å": 1.01, "next_O_Å": 1.68, "between_those_O_Å": 2.67, "nearest_O's_metals": "Zn at 1.96 Å (4 O), Zn at 2.08 Å (5 O), In at 2.19 Å (6 O)", "Bader_charge_e": 0.61}]}, "end_over_the_start_eV": {"r²SCAN": 0.19, "HSE06": 0.24, "DD-PBE0": 0.24, "HISS": 0.27}, "barrier_eV": {"r²SCAN": 0.39, "HSE06": 0.4, "DD-PBE0": 0.39, "HISS": 0.32, "HSE06, relaxed": 0.39}, "barrier's_range_across_methods": {"eV": 0.07, "percent_of_their_mean": 20}, "zero-point_change_eV": -0.03, "other_saddles_that_slow_it": [{"over_r²SCAN's_highest_eV": {"r²SCAN": -0.08, "HSE06": -0.06, "DD-PBE0": -0.06, "HISS": -0.04}, "imaginary_wavenumber_cm⁻¹": 51, "zero-point_change_eV": -0.02, "prefactor_THz": {"100 °C": 4.9, "250 °C": 4.9, "400 °C": 4.9}}, {"over_r²SCAN's_highest_eV": {"r²SCAN": -0.11, "HSE06": -0.06, "DD-PBE0": -0.06, "HISS": 0.09}, "imaginary_wavenumber_cm⁻¹": 899, "zero-point_change_eV": -0.14, "prefactor_THz": {"100 °C": 120.0, "250 °C": 42.0, "400 °C": 24.0}}], "rates": {"100 °C": {"prefactor_THz": 72.0, "log10_of_the_rate_per_second": {"r²SCAN": 8.2, "HSE06": 8.0, "DD-PBE0": 8.0, "HISS": 8.3, "HSE06, relaxed": 8.1}, "range_in_decades": 0.3, "H's_rate_over_D's": 1.2}, "250 °C": {"prefactor_THz": 72.0, "log10_of_the_rate_per_second": {"r²SCAN": 9.5, "HSE06": 9.3, "DD-PBE0": 9.3, "HISS": 9.4, "HSE06, relaxed": 9.4}, "range_in_decades": 0.2, "H's_rate_over_D's": 1.1}, "400 °C": {"prefactor_THz": 73.0, "log10_of_the_rate_per_second": {"r²SCAN": 10.2, "HSE06": 10.0, "DD-PBE0": 10.1, "HISS": 10.1, "HSE06, relaxed": 10.1}, "range_in_decades": 0.2, "H's_rate_over_D's": 1.1}}, "notes": ["At the end, relaxing in HSE06 led to another structure, with a move of 0.6 Å, so that has no value.", "Its rates, and H's over D's (in r²SCAN), count the other saddles given too, while the barrier and the prefactor beside them are those of r²SCAN's highest alone. A height over it is from single points at both saddles, as the search left them, with spin tested only at a narrow gap. Relaxed HSE06 takes HSE06's."]}, {"hop": "the proton moves to another O", "saddles_on_the_way": 1, "at_the_highest": "a rearrangement on the way", "H_moves_Å": [1.27], "film's_change": {"furthest_move": "O by 0.76 Å", "move_over_0.5_Å": "2 O and 1 In", "bonds_made": "2 In–O"}, "saddle": {"its_unstable_mode_moves_most": "O", "hydrogen": [{"nearest_O_Å": 0.998, "next_O_Å": 1.79, "between_those_O_Å": 2.59, "nearest_O's_metals": "Zn at 1.94 Å (4 O), Zn at 2.15 Å (4 O), In at 2.18 Å (6 O)", "Bader_charge_e": 0.61}], "moving_O's_metals": "Zn at 1.93 Å (4 O), Zn at 1.93 Å (4 O), Zn at 1.94 Å (4 O)", "atoms_within_3.5_Å_of_the_moving_O_xyz": "O 0.00 0.00 0.00; H 1.19 -1.32 0.26; Zn -0.68 -0.80 -1.62; Zn 1.18 1.37 0.70; Zn -0.78 -1.42 1.07; O 1.27 -2.06 0.93; O -1.84 -2.17 -0.37; O 1.19 2.44 -1.01; O -1.76 -0.76 2.55; O 3.05 0.51 0.95; O -1.31 2.53 1.54; In -2.61 0.95 1.74; O -1.77 0.34 -2.82; O 2.69 -0.55 -1.99; O 0.11 -2.08 -2.81", "imaginary_wavenumber_cm⁻¹": 42}, "end": {"hydrogen_is": "a hydroxyl", "hydrogen": [{"nearest_O_Å": 0.985, "next_O_Å": 2.15, "between_those_O_Å": 3.1, "nearest_O's_metals": "Zn at 1.98 Å (4 O), Zn at 2.03 Å (4 O), In at 2.24 Å (6 O)", "Bader_charge_e": 0.6}]}, "end_over_the_start_eV": {"r²SCAN": 0.4, "HSE06": 0.49, "DD-PBE0": 0.49, "HISS": 0.55, "HSE06, relaxed": 0.49}, "barrier_eV": {"r²SCAN": 0.69, "HSE06": 0.71, "DD-PBE0": 0.71, "HISS": 0.74, "HSE06, relaxed": 0.72}, "barrier's_range_across_methods": {"eV": 0.05, "percent_of_their_mean": 6}, "zero-point_change_eV": 0.0, "rates": {"100 °C": {"prefactor_THz": 0.56, "log10_of_the_rate_per_second": {"r²SCAN": 2.4, "HSE06": 2.2, "DD-PBE0": 2.2, "HISS": 1.8, "HSE06, relaxed": 2.1}, "range_in_decades": 0.6, "H's_rate_over_D's": 1.1}, "250 °C": {"prefactor_THz": 0.52, "log10_of_the_rate_per_second": {"r²SCAN": 5.1, "HSE06": 4.9, "DD-PBE0": 4.9, "HISS": 4.6, "HSE06, relaxed": 4.8}, "range_in_decades": 0.4, "H's_rate_over_D's": 1.1}, "400 °C": {"prefactor_THz": 0.5, "log10_of_the_rate_per_second": {"r²SCAN": 6.5, "HSE06": 6.4, "DD-PBE0": 6.4, "HISS": 6.2, "HSE06, relaxed": 6.3}, "range_in_decades": 0.3, "H's_rate_over_D's": 1.1}}}]}, {"charge": "−1", "start": {"hydrogen_is": "H on metal", "hydrogen": [{"nearest_O_Å": 2.468, "its_metals": "Zn at 1.61 Å (3 O), In at 2.04 Å (6 O)", "Bader_charge_e": -0.44}]}, "search": "63 relaxations at neighbouring places, 18 NEBs and 22 saddles", "ionising": "It can give electrons to the conduction band, as it becomes a hydroxyl. In r²SCAN the lowest such way found has its top 1.03 eV over the start. That is only an upper bound, and has no rate, since the band lies well over its true edge at this k-point.", "hops": "None with a converged saddle and its electrons trapped all the way was found within about 2.5 eV, which doesn't show that there is none."}], "note_on_the_runs": "A run of rough relaxations has up to four, with the time of all and the steps of the longest.", "run_times": ["rough r²SCAN relaxations of a search, in our DFT code, 22 runs (163 atoms): 118 to 540 s each on 8 vCPUs (AMD EPYC).", "rough r²SCAN bands, with their saddles and descents, in our DFT code, 56 runs (163 atoms): 154 to 2,264 s each on 8 vCPUs (AMD EPYC).", "r²SCAN saddle search and single point, in our DFT code, 4 runs (163 atoms): 244 to 371 s each on 8 vCPUs (AMD EPYC).", "single points in HSE06, DD-PBE0, HISS, with the search for lower states, in our DFT code, 6 runs (163 atoms): 39 to 52 s each on one H200.", "HSE06 saddle search and single point, in our DFT code, 3 runs (163 atoms): 29 to 30 s each on one H200.", "r²SCAN relaxation and single point, in our DFT code, 3 runs (163 atoms): 178 to 327 s each on 8 vCPUs (AMD EPYC).", "HSE06 relaxation and single point, in our DFT code, 3 runs (163 atoms): 20 to 29 s each on one H200.", "the whole cell's rough r²SCAN force constants, by finite differences, in our DFT code, 4 runs (163 atoms): 155 to 208 s each on one H200.", "the whole cell's rough r²SCAN force constants, by finite differences, in our DFT code, 2 runs (163 atoms): 176 to 188 s each on one H100.", "single points in r²SCAN, HSE06, DD-PBE0, HISS, with the search for lower states, in our DFT code, 3 runs (163 atoms): 39 to 50 s each on one H100."]}